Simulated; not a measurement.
{"formula": "HfPd9Cu2", "space_group": "P4/mmm", "property": "electric field gradients and quadrupole couplings", "method": {"name": "r²SCAN", "program": "our DFT code", "known_error": "In our tests on 74 crystals, 83 quadrupole couplings of various elements lay typically 10% from the measured ones, and within 25% four times in five, though small ones can be far off."}, "notes": ["The gradients are for atoms at rest. Vzz is the tensor's principal value of largest size. A coupling is the size of eQVzz/h, for the isotope's tabulated quadrupole moment Q (Stone, IAEA, INDC(NDS)-0833, 2021). A site's number counts its element's sites in the structure's order.", "Spin–orbit coupling is left out, which can move the gradients at and beside Hf. In our tests it moved some heavy elements' by next to nothing, and Bi's in Bi₂Se₃ by over half."], "caution": "Some of these results are doubtful; see the notes after them.", "values": {"sites": {"Hf": {"Vzz_1e21_V_per_m2": -3.2, "asymmetry": 0.0, "isotope": "177Hf", "quadrupole_coupling_size_MHz": 261, "highest_NQR_line_MHz": 55.8}, "Pd1": {"Vzz_1e21_V_per_m2": -10.0, "asymmetry": 0.0, "isotope": "105Pd", "quadrupole_coupling_size_MHz": 160, "highest_NQR_line_MHz": 48.0}, "Pd2": {"Vzz_1e21_V_per_m2": -0.61, "asymmetry": 0.48, "isotope": "105Pd", "quadrupole_coupling_size_MHz": 9.74, "highest_NQR_line_MHz": 2.8}, "Pd3": {"Vzz_1e21_V_per_m2": 0.83, "asymmetry": 0.0, "isotope": "105Pd", "quadrupole_coupling_size_MHz": 13.3, "highest_NQR_line_MHz": 3.98}, "Pd4": {"Vzz_1e21_V_per_m2": -5.36, "asymmetry": 0.36, "isotope": "105Pd", "quadrupole_coupling_size_MHz": 85.5, "highest_NQR_line_MHz": 25.0}, "Cu": {"Vzz_1e21_V_per_m2": 0.04, "asymmetry": 0.0, "Vzz_axis": "along c", "isotope": "63Cu", "quadrupole_coupling_size_MHz": 0.217, "highest_NQR_line_MHz": 0.109}}}, "structure": {"cell": {"a": 3.925, "c": 11.496}, "sites": [["Hf", "1a", 0, 0, 0], ["Pd", "1c", 0.5, 0.5, 0], ["Pd", "2e", 0, 0.5, 0.5], ["Pd", "2h", 0.5, 0.5, 0.3363], ["Pd", "4i", 0, 0.5, 0.1723], ["Cu", "2g", 0, 0, 0.3405]], "relaxed_in": "r²SCAN", "starting_structure": "a calculated one from the Alexandria database"}, "ground_state": {"method": "r²SCAN", "program": "our DFT code", "energy_above_hull_meV_per_atom": 38, "magnetic_order": "none"}, "notes_on_the_results": {"notes": ["At Cu, a coarser mesh of k-points changes the gradient by 68%.", "By Löwdin's projections, Cu's d orbitals hold 9.77 electrons, and dxy + dx²−y² − (dxz + dyz)/2 − dz² is 0.00, with z along the axis of Vzz. These counts move charge from anions to cations, so they compare only between sites with like neighbours, and to about 0.03 electron. A positive imbalance makes Vzz more positive, but uneven p orbitals, which aren't counted, often outweigh it.", "The gradient at Pd1, Pd2, Pd3 and Pd4 is what is left of large parts that cancel. In our repeats of gradients over 0.3 × 10²¹ V/m² that passed our other checks, our DFT code's and VASP's sizes differed by over a quarter at 3 of 36 sites of Pd and 12 of 55 of Pt.", "At Hf, Pd1, Pd2, Pd3 and Pd4, a coarser mesh of k-points may change the gradient by up to a quarter, or by 0.04 × 10²¹ V/m² where it is small."]}, "run_times": {"this_property": ["Our DFT code, r²SCAN single point with electric field gradients (12 atoms, 1,024 k-points): 17 s on 16 vCPUs (AMD EPYC).", "Our DFT code, r²SCAN single point with electric field gradients (12 atoms, 486 k-points): 46 s on 4 vCPUs (Intel Xeon).", "Our DFT code, r²SCAN single point (12 atoms, 486 k-points): 49 s on 4 vCPUs (AMD EPYC).", "Together these used 11 vCPU-minutes."]}}